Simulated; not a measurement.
{"formula": "C19H16N2O2S", "space_group": "P-1", "property": "relaxed structure and formation energy", "method": {"name": "r²SCAN+rVV10", "program": "dft", "known_error": "On molecular and organic crystals with hydrogen in our tests, none with a Hubbard U, it put 14 formation energies 0.1 eV per atom below their measured enthalpies, and made volumes 5% too small, on average. Its competing phases and elements may have used any of our builds. Put on one zero, their energies agreed within 0.13 meV per atom in nine of ten, but about one magnetic run in fifty ended in another state."}, "notes": ["The hull is built from a list of measured and predicted phases of these elements, in the same method. Most of those were relaxed by a learned potential and then loosely by DFT, which in a few left the potential's cell as it was.", "The formation energy leaves out zero-point energy, which matters with so much hydrogen.", "The cohesive energy is relative to free atoms, and not to free molecules.", "An organic compound can lie far above the hull and still keep, since its bonds change only over high barriers.", "The groups are judged by their atoms' distances, and leave out bonds to metals.", "A label such as C1 counts that element's sites, in the structure's order.", "The formation energy is relative to graphite, H₂ molecules, O₂ molecules, N₂ molecules and orthorhombic S₈.", "Our list of phases has no other structure of this formula, so none was compared.", "In a crystal of molecules, the gap in r²SCAN+rVV10 was typically 35 to 45% narrower than by G₀W₀ in our tests."], "values": {"formation_energy_eV_per_atom": -0.083, "energy_above_hull_meV_per_atom": 213, "cohesive_energy_eV_per_atom": 5.14, "band_gap_eV": 2.15, "gap_is_direct": false, "least_direct_gap_eV": 2.16, "density_g_per_cm3": 1.48, "volume_Å3_per_atom": 9.46, "magnetic_order": "none", "covalent_groups_of_non_metals_per_formula_unit": {"C19H16N2O2S": 1}, "dimensions_of_bonding": 0, "is_polar": false, "nearest_neighbours_Å": {"C–H": 1.08, "C–O": 1.2, "C–N": 1.31, "C–C": 1.37, "C–S": 1.73}, "neighbours": {"C1, C2, C3, C4, C9, C10, C16, C17 and C19": "1 H at 1.08 Å and 2 C at 1.38 to 1.41 Å (C–C–C 119 to 122°)", "C5": "1 O at 1.35 Å and 2 C at 1.39 and 1.40 Å", "C6 and C12": "3 C at 1.39 to 1.45 Å", "C7": "2 N at 1.31 and 1.41 Å and 1 C at 1.45 Å", "C8": "3 H (1 at 1.08 and 2 at 1.09 Å) and 1 O at 1.43 Å", "C11": "2 C at 1.37 and 1.45 Å and 1 N at 1.39 Å", "C13": "1 O at 1.20 Å, 1 N at 1.40 Å and 1 C at 1.52 Å", "C14": "1 C at 1.37 Å, 1 N at 1.39 Å (C–C–N 107°) and 1 S at 1.73 Å", "C15": "3 H at 1.09 Å and 1 C at 1.52 Å", "C18": "1 H at 1.09 Å, 2 C at 1.52 Å (C–C–C 112°) and 1 S at 1.82 Å", "H1, H2, H3, H4, H5, H6, H7, H8, H9, H10, H11, H12, H13, H14, H15 and H16": "1 C at 1.08 to 1.09 Å", "O1": "2 C at 1.35 and 1.43 Å (117° apart)", "O2": "1 C at 1.20 Å", "N1": "2 C at 1.31 and 1.39 Å (109° apart)", "N2": "3 C (1 at 1.39, 1 at 1.40 and 1 at 1.41 Å)", "S": "2 C at 1.73 and 1.82 Å (91° apart)"}, "lowest_mixture_of_other_formulas": [{"formula": "C", "share_of_atoms": 0.45}, {"formula": "(NH4)2S", "space_group": "Fm-3m", "share_of_atoms": 0.275, "formation_energy_eV_per_atom": -0.377, "structure_is_from": "OQMD"}, {"formula": "H2O", "space_group": "R-3", "share_of_atoms": 0.15, "formation_energy_eV_per_atom": -1.067, "structure_is_from": "the Materials Project"}, {"formula": "CH4", "space_group": "I-43m", "share_of_atoms": 0.125, "formation_energy_eV_per_atom": -0.258, "structure_is_from": "the Materials Project"}], "energy_above_that_mixture_meV_per_atom": 213}, "structure": {"cell": {"a": 7.32, "b": 10.321, "c": 12.069, "alpha": 110.39, "beta": 96.89, "gamma": 112.24}, "sites": [["C", "2i", 0.0149, 0.3681, 0.3073], ["C", "2i", 0.0231, 0.9264, 0.7451], ["C", "2i", 0.0523, 0.1452, 0.1807], ["C", "2i", 0.062, 0.705, 0.6202], ["C", "2i", 0.0713, 0.293, 0.2063], ["C", "2i", 0.0829, 0.8545, 0.6453], ["C", "2i", 0.1602, 0.923, 0.5634], ["C", "2i", 0.1978, 0.297, 0.0345], ["C", "2i", 0.199, 0.7347, 0.2009], ["C", "2i", 0.2314, 0.6872, 0.0856], ["C", "2i", 0.2555, 0.944, 0.4025], ["C", "2i", 0.2854, 0.8927, 0.2809], ["C", "2i", 0.3161, 0.2245, 0.6914], ["C", "2i", 0.3176, 0.0928, 0.4884], ["C", "2i", 0.358, 0.4779, 0.6911], ["C", "2i", 0.3489, 0.7953, 0.0469], ["C", "2i", 0.4044, 0.0003, 0.241], ["C", "2i", 0.4401, 0.3585, 0.6633], ["C", "2i", 0.4366, 0.9522, 0.1258], ["H", "2i", 0.0319, 0.4836, 0.3269], ["H", "2i", 0.0348, 0.04, 0.7656], ["H", "2i", 0.0607, 0.1974, 0.9639], ["H", "2i", 0.0987, 0.0858, 0.1048], ["H", "2i", 0.1101, 0.6484, 0.5438], ["H", "2i", 0.1059, 0.6501, 0.2302], ["H", "2i", 0.1638, 0.5648, 0.025], ["H", "2i", 0.2055, 0.429, 0.6276], ["H", "2i", 0.2641, 0.3814, -0.0015], ["H", "2i", 0.3114, 0.2598, 0.0598], ["H", "2i", 0.3466, 0.5113, 0.7855], ["H", "2i", 0.3716, 0.7569, 0.9561], ["H", "2i", 0.4027, 0.5889, 0.2767], ["H", "2i", 0.4623, 0.5806, 0.6833], ["H", "2i", 0.4769, 0.1232, 0.3012], ["H", "2i", 0.4656, 0.9617, 0.9006], ["O", "2i", 0.1438, 0.3723, 0.1396], ["O", "2i", 0.2794, 0.2437, 0.7889], ["N", "2i", 0.158, 0.8424, 0.4513], ["N", "2i", 0.257, 0.0821, 0.591], ["S", "2i", 0.4463, 0.28, 0.5038]], "relaxed_in": "r²SCAN+rVV10", "before_relaxation": {"source": "a measured one from the Crystallography Open Database", "space_group": "P-1", "cell": {"a": 7.706, "b": 10.338, "c": 12.191, "alpha": 109.74, "beta": 95.78, "gamma": 111.61}, "sites": [["C", "2i", 0.0146, 0.361, 0.3043], ["C", "2i", 0.0205, 0.9278, 0.7441], ["C", "2i", 0.0581, 0.1462, 0.1843], ["C", "2i", 0.0648, 0.7126, 0.6257], ["C", "2i", 0.075, 0.2903, 0.208], ["C", "2i", 0.0835, 0.8599, 0.6495], ["C", "2i", 0.165, 0.9295, 0.5683], ["C", "2i", 0.2039, 0.3009, 0.0402], ["C", "2i", 0.2099, 0.749, 0.214], ["C", "2i", 0.2362, 0.7009, 0.0993], ["C", "2i", 0.2656, 0.9531, 0.4114], ["C", "2i", 0.2953, 0.9014, 0.2906], ["C", "2i", 0.3085, 0.2256, 0.6921], ["C", "2i", 0.3193, 0.0971, 0.4935], ["C", "2i", 0.3484, 0.4742, 0.687], ["C", "2i", 0.3492, 0.8033, 0.0592], ["C", "2i", 0.4106, 0.0031, 0.2485], ["C", "2i", 0.4269, 0.3576, 0.6616], ["C", "2i", 0.4372, 0.9544, 0.1348], ["H", "2i", 0.025, 0.456, 0.32], ["H", "2i", 0.031, 0.027, 0.762], ["H", "2i", 0.083, 0.202, 0.979], ["H", "2i", 0.095, 0.096, 0.122], ["H", "2i", 0.106, 0.663, 0.562], ["H", "2i", 0.126, 0.679, 0.236], ["H", "2i", 0.172, 0.598, 0.048], ["H", "2i", 0.222, 0.39, 0.624], ["H", "2i", 0.252, 0.373, 0.011], ["H", "2i", 0.295, 0.26, 0.064], ["H", "2i", 0.345, 0.511, 0.764], ["H", "2i", 0.368, 0.771, 0.978], ["H", "2i", 0.424, 0.576, 0.276], ["H", "2i", 0.428, 0.561, 0.675], ["H", "2i", 0.475, 0.109, 0.303], ["H", "2i", 0.488, 0.973, 0.889], ["O", "2i", 0.1501, 0.3727, 0.1437], ["O", "2i", 0.2716, 0.2426, 0.7859], ["N", "2i", 0.1688, 0.8511, 0.4602], ["N", "2i", 0.2571, 0.0862, 0.5944], ["S", "2i", 0.439, 0.2824, 0.5067]]}}, "measured": ["Measured at an unlisted temperature: a = 7.706 Å, b = 10.338 Å, c = 12.191 Å, α = 109.74°, β = 95.78° and γ = 111.61° (Journal of Combinatorial Chemistry, 2005; COD 1506339). The relaxed volume is 7.8% smaller. In the measured cell, the relaxed fractional coordinates put every atom but H within 0.17 Å of its measured place, and every H within 0.46 Å. A measured place of H is often rough, above all where it was found with X-rays, which hardly see H and put it too near the atom that it is bonded to. One C atom's nearest O in the measured crystal lies at 1.18 Å, and in the relaxed one those two lie 1.20 Å apart. Either the calculation or the measurement may be at fault, since published coordinates are often much less sure than the cell."], "notes_on_the_results": {"notes": ["DFT reaches this structure both by itself and after a learned potential has taken the relaxation's first steps. No distortion of lower symmetry was looked for, except any that an order of spins or orbitals brings, so the crystal may be unstable against one.", "Its volume ends 8% smaller than in the measured structure from which it began. The calculation leaves out thermal and zero-point expansion.", "The strongest bonds, judged by their lengths, form separate C₁₉H₁₆O₂N₂S groups, and the shortest contact between those is H–H at 2.14 Å. Between atoms other than H it is C–O at 3.00 Å.", "No moments survive from a start with parallel spins.", "The band gap is indirect, from the zone-boundary point k = (0.5, −0.5, 0) to the zone-boundary point k = (0.5, −0.5, 0.5). At their nearest, the two edges' k-points lie 0.29 Å⁻¹ apart. The least direct gap lies at the zone-boundary point k = (0.5, −0.5, 0). Here k is in the reciprocal axes of the conventional cell."]}, "run_times": {"relaxation_and_ground_state": ["The learned potential PET-MAD, first guess at the structure, which DFT may not use (80 atoms): 86 s on 4 vCPUs (AMD EPYC).", "r²SCAN+rVV10 single point, 2 runs (80 atoms, spin-polarised): 17 s (12 k-points) and 21 s (18 k-points) on 16 vCPUs (AMD EPYC).", "r²SCAN+rVV10 relaxation, 5 runs (80 atoms): from 9 s (12 k-points, 2 steps) to 59 s (12 k-points, 18 steps) on 16 vCPUs, summing to 2.6 min.", "r²SCAN+rVV10 single point with band energies, 3 runs (80 atoms, 18 k-points): from 17 s (bands at 15 k-points) to 30 s (bands at 70 k-points) on 16 vCPUs (AMD EPYC), summing to 66 s.", "Together these used 75 vCPU-minutes."]}}